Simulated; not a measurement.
{"formula": "Co2Ni3Cu", "space_group": "P4/mmm", "property": "surface energy and work function", "of": {"face": "(1 0 0)", "termination": "half a plane of Co2Cu, with 3 Ni at 1.23 Å beneath it as cut"}, "method": {"name": "r²SCAN on a slab", "program": "dft", "known_error": "In our r²SCAN tests on four faces of Fe and Ni, work functions were 0.25 to 1.0 eV too low, and Fe's mean surface energy matched measurement; other magnets' are untested."}, "notes": ["The slab was started in the crystal's magnetic order, and no other was tried at the face.", "The surface stress is rough: in our test on one face of a metal, it went from 0.8 to 1.9 N/m with the mesh and the thickness.", "The moments are sizes, for each element's outermost atoms, however deep those lie. Each is within a sphere whose radius is about 0.4 of its atom's shortest bond, so a change in that bond at the face changes the value by that alone.", "The cut leaves half of one plane on each side, and a face that ends in a whole plane can have very different values.", "The slab is bare and stoichiometric. A learned potential (PET-OMat) chose its cut and starting positions, from which r²SCAN relaxed it. A reconstruction may have been missed, and no other thickness was tried.", "The remaining notes are on the crystal's structure and ground state.", "r²SCAN puts the magnetic metals Cr, Fe and Co too low in energy beside many of their compounds, so one that has been made can seem unstable, most of all where that element is among its competing phases.", "r²SCAN can give a metal moments that are too large, or that the real one lacks, and can choose the wrong order."], "values": {"surface_energy_J_per_m2": 2.46, "work_function_eV": 4.44, "tensile_surface_stress_averaged_over_directions_N_per_m": 1.7, "outer_atoms_move_out_from_slab_middle_A": {"Co": -0.17, "Cu": -0.03}, "moment_within_spheres_of_topmost_atoms_μB": {"Co": 2.09, "Ni": 0.77}, "their_moment_within_spheres_in_the_crystal_μB": {"Co": 2.0, "Ni": 0.7}}, "structure": {"cell": {"a": 2.462, "c": 10.606}, "sites": [["Co", "2g", 0, 0, 0.1678], ["Ni", "1c", 0.5, 0.5, 0], ["Ni", "2h", 0.5, 0.5, 0.3295], ["Cu", "1b", 0, 0, 0.5]], "relaxed_in": "r²SCAN", "starting_structure": "a calculated one from the Alexandria database", "slab": {"atoms": 60, "thickness_A": 12.3, "surface_cell": {"a": 2.46, "b": 21.21, "gamma": 90.0}}}, "ground_state": {"method": "r²SCAN", "program": "dft", "energy_above_hull_meV_per_atom": 30, "magnetic_order": "ferromagnetic"}, "notes_on_the_results": {"notes": ["The cut breaks 30.6 Co–Ni (2.44 to 2.49 Å), 15.3 Ni–Cu (2.51 Å), 11.5 Ni–Ni (2.46 Å), 7.7 Co–Co (2.46 Å) and 3.8 Cu–Cu (2.46 Å) bonds per nm², for the two new faces together.", "Another cut of this face gives 2.44 J/m², as the mean of its two sides.", "Another cut of this face gives 2.46 J/m²."]}, "run_times": {"this_property": ["The learned potential PET-OMat, first guess at the structure, which DFT may not use (6 atoms): 7 s on 4 vCPUs (AMD EPYC).", "The learned potential PET-OMat, screening and relaxations of candidate slabs, 3 runs (at most 96 atoms): from 32 s (1 face) to 93 s (14 faces) on 16 vCPUs (Intel Xeon), summing to 2.8 min.", "r²SCAN relaxation in a fixed cell (6 atoms, 225 k-points, spin-polarised, cell with vacuum, 4 steps): 17 s on 4 vCPUs (AMD EPYC).", "r²SCAN relaxation in a fixed cell, 4 runs (spin-polarised, cell with vacuum, 4 steps): from 98 s (30 atoms, 60 k-points) to 4.5 min (60 atoms, 30 k-points) on 16 vCPUs, summing to 13 min.", "r²SCAN single point (6 atoms, 484 k-points, spin-polarised, cell with vacuum): 22 s on 4 vCPUs (AMD EPYC).", "r²SCAN single point, 8 runs (spin-polarised): from 30 s (6 atoms, 3,388 k-points) to 5.8 min (60 atoms, 66 k-points, cell with vacuum) on 16 vCPUs, summing to 14 min.", "Together these used 8.0 vCPU-hours.", "These runs were for 5 cuts of its faces together."]}}